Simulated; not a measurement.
{"formula": "YScO3", "space_group": "Ibca", "property": "point defect", "of": {"defect": "Mg on Sc's site", "site": ["Sc", "8b", 0.25, 0.25, 0.25]}, "method": {"name": "r²SCAN supercell at one k-point, searched from several starting structures in PBEsol, relaxed in VASP, given its energies by single points in our DFT code, corrected for its size, and set against HSE06's band edges, with VASP's changes of energy in a larger supercell of 160 atoms", "program": "VASP 6.6.1 for the supercells' structures, with our DFT code for their energies, our DFT code for the band edges and the permittivity, and pydefect 0.10.1 for the correction", "known_error": "Twenty-four acceptors' levels were 0.26 eV from measured ones on average, and mostly too deep, and localised holes were up to 0.8 eV too deep; formation energies were 0.5 eV off for Schottky and Frenkel pairs, nearly all in halides, and a like calculation of neutral oxygen vacancies was 0.8 eV off; those tests had no larger supercell, with which 21 acceptors' error fell from 0.22 to 0.16 eV. All those tests but the oxygen vacancies' had VASP's energies for the supercells, and not our DFT code's. The cells weren't relaxed again in our DFT code, which would usually change the energies only slightly. A capture's relaxation and emission peak are more sensitive to that."}, "notes": ["The remaining notes are on the crystal's structure and ground state.", "The gap in r²SCAN is typically 20 to 30% too narrow, by our tests."], "caution": "Some of these results are doubtful; see the notes after them.", "values": {"host_band_gap_eV": 5.62, "stable_charges": [1, 0, -1], "transition_levels": [{"charges": "+1/0", "above_valence_band_eV": null, "below_conduction_band_eV": null}, {"charges": "0/-1", "above_valence_band_eV": 1.0, "below_conduction_band_eV": 4.61, "kind": "hole localised at the defect"}], "formation_energy_with_fermi_level_at_valence_band_top_eV": {"+1": null, "0": 1.9, "-1": 2.9}, "formation_energy_with_fermi_level_in_mid_gap_eV": 0.1, "growth_for_these_energies": {"favours_the_defect": "most", "chemical_potentials_from_elements_at_0_K_eV": {"Mg": -4.85, "Sc": -7.99}, "in_equilibrium_with": ["the phases into which the crystal would decompose, in its place", "O₂ gas at 1000 K and 1 bar", "solid Sc₂O₃ from the Materials Project", "solid MgO from the Materials Project"]}, "unpaired_electrons": {"+1": null, "0": 1, "-1": 0}, "capture_of_a_carrier": {"charge_before": 0, "captures": "electron", "zero_phonon_line_eV": 4.61, "relaxation_energy_eV": 1.15, "mean_phonon_energy_meV": 55, "huang_rhys_factor": 21.1, "classical_barrier_to_nonradiative_capture_eV": 2.59, "emission_peak_if_radiative_eV": 3.46, "emission_width_at_300_K_eV": 0.67}}, "structure": {"cell": {"a": 10.187, "b": 10.213, "c": 10.293}, "sites": [["Y", "8d", 0.25, 0.0322, 0], ["Y", "8e", 0, 0.25, 0.0361], ["Sc", "8b", 0.25, 0.25, 0.25], ["Sc", "8c", 0.4626, 0, 0.25], ["O", "16f", 0.1098, 0.1505, 0.8744], ["O", "16f", 0.1163, 0.1082, 0.1616], ["O", "16f", 0.1577, 0.1224, 0.6182]], "relaxed_in": "r²SCAN", "starting_structure": "an ordered model of a disordered alloy, made by putting other elements into a structure from the Materials Project or the Crystallography Open Database and relaxing it with the learned potential PET-OMat"}, "ground_state": {"method": "r²SCAN", "program": "our DFT code", "energy_above_hull_meV_per_atom": 38, "magnetic_order": "none"}, "notes_on_the_results": {"notes": ["Charges from +1 to −1 were calculated, in a supercell of 80 atoms whose images lie 10.2 Å apart. There, at one mean-value k-point, away from Γ, VASP relaxed 47 defect structures with PBEsol, and then, with r²SCAN, the best at each charge that the defect held. A relaxation stops, often at its first step in the second functional, once it is predicted to gain under 4 meV more in the first or 8 meV in the second, and that gain is counted. One that runs out of steps may have up to 50 meV left. The size correction (after Kumagai and Oba) uses a static permittivity of 14.6 to 17.7 by axis. Each of two sites of Sc had its own search through the charges. The numbers here are for the site Sc1, on which the defect costs least in r²SCAN, to within 0.05 eV, at a charge of 0.", "Aligned by the mean electrostatic potential, HSE06's valence-band top lies 0.72 eV below r²SCAN's, and its conduction-band bottom 0.36 eV above r²SCAN's, whose gap is 4.54 eV with the supercell's settings. Unless it is said below, a deep level stays put while those edges move, so its depth changes by that edge's shift.", "The formation energies and levels are from single points in our DFT code with r²SCAN, at the same k-point, on the structures that VASP relaxed: the perfect cell's and the defect's at charges of +1, 0 and −1, and also as the trapped hole distorts it. The elements' energies are our DFT code's too, as the chemical potentials are. The structures, the spins, the orbitals that decide which states count, the changes in the larger supercell and the relaxation that follows a capture are VASP's. So are r²SCAN's own gap and band edges above, and the energy by which the perfect crystal traps a carrier, which therefore compares only roughly with the energies here. Any other structure's energy is VASP's, plus the two codes' difference at the nearest of those charges.", "With r²SCAN, VASP also relaxed the states that are stable or nearly so in a larger supercell, of 160 atoms whose images lie 14.4 Å apart, and corrected them likewise. That changed their energies by +0.01 eV at +1, 0.00 eV at 0 with the hole trapped and 0.00 eV at −1. The results include those changes, while the structures, the relaxation that follows a capture and any other state's energy are the first cell's.", "The level (+1/0) isn't settled, since if the localised hole comes out too deep, it comes out too near the valence band. At the level (0/−1) the hole is localised on a single O (one with 1 Mg, 1 Sc and 2 Y neighbours). Its energy is taken from the orbital that it empties, in the distorted cell with that orbital filled, since r²SCAN would spread it out, and moves with the valence-band top from r²SCAN to HSE06.", "At a charge of −1, it has 6 O at 2.10 to 2.27 Å, where Sc had 6 O at 2.10 to 2.19 Å. At a charge of +1, it has 6 O at 1.96 to 2.28 Å, where Sc had 6 O at 2.10 to 2.19 Å, and lies 0.3 Å off the site, and two O have formed a bond of 1.54 Å. At a charge of 0 the defect has the localised hole. 61% of its orbital is on one O, with 14% on another O and 8% on one Y nearby. The first O's bond to Sc, of 2.07 Å, lengthens by 0.08 Å, its 2 bonds to Y, of 2.24 Å, lengthen by between 0.14 and 0.19 Å, and its bond to Mg, of 2.25 Å, lengthens by 0.12 Å.", "These energies put the crystal 38 meV per atom above its competing phases of other formulas, so it is taken as level with them, which narrows the chemical potentials' range or fixes them.", "At a charge of 0 the defect can capture an electron from the conduction-band bottom, which frees 4.61 eV. The atoms then move, by 2.0 amu^½ Å in mass-weighted distance, and give 1.15 eV to phonons, so the emission peaks at 3.46 eV. Of that relaxation, 0.33 eV is the correction for the cell's size, mostly for the ions' polarisation beyond it. The motion and its forces are only those within the cell. By the forces that set off that motion, the phonons' mean energy is 55 meV, and so the Huang–Rhys factor is 21. That makes the band 0.59 eV wide at half its height in the cold, and 0.67 eV at 300 K. The two states' parabolas cross 2.6 eV up, which is the classical barrier to capture without light. Any error in HSE06's gap passes into these energies. Stiff modes rule the phonons' mean energy, so the Huang–Rhys factor is a lower bound. The electron is taken from its band's edge, though by this method it first traps itself in this crystal, by 0.47 eV, which would lower the zero-phonon line by as much. In our tests in GaN, this method's emission peaks were 0.15 to 0.9 eV too low.", "The levels on the other site are only for information, and are from r²SCAN's energies in the first supercell, counted from HSE06's valence-band top. On Sc2 it costs 0.09 eV more in mid-gap.", "By this method a hole also traps itself in the perfect crystal, by 0.61 eV, so no more than the rest of its depth binds it to the defect.", "O₂ is taken as no richer than at 1000 K and 1 bar, and all else is at 0 K. With the Fermi level less than 2.71 eV below the conduction-band bottom its energy is below zero, so it would form until it had pushed the Fermi level back.", "The charge 0 is stable by only 0.28 eV, which is within this method's error, so it may not be stable at all. This Mg has no valence electron left to give once the defect's charge is −1, so at +1 the further holes are on the host's atoms. Only the nearest neighbours are listed, so longer bonds may be left out. An element's sites are numbered in the order in which the structure lists them. HSE06 often makes so wide a gap too narrow, by a few tenths of an eV or, in the widest, by over 2 eV, so levels may lie further from one edge or both than is given, and one just inside the true gap may be missed. The edges' error also passes into the formation energies of charged states, and of those with a shallow or localised carrier.", "With two or more holes, this defect may have a lower structure than the search found, since two O atoms can then bond, and not every pair was tried. So the values that this is likeliest to change aren't given, and the others are for the structures that were found.", "The remaining notes are on the crystal's structure and ground state.", "Another structure of this formula, one from the Materials Project in space group Pnma, lies 23 meV per atom below the crystal."]}, "run_times": {"this_property": ["Our DFT code, r²SCAN single point, 6 runs: from 17 s (40 atoms, 3×3×3 k-mesh) to 56 s (80 atoms, 1 k-point, spin-polarised) on 4 vCPUs, summing to 2.7 min.", "Our DFT code, HSE06 single point with band energies (40 atoms, 16 k-points, bands at 5 k-points): 5.4 min on 16 vCPUs (Intel Xeon).", "Our DFT code, r²SCAN single point with band energies, 2 runs (40 atoms, 32 k-points): 28 s (bands at 4 k-points) and 30 s (bands at 12 k-points) on 4 vCPUs (Intel Xeon).", "Our DFT code, r²SCAN DFPT Γ-point phonons, permittivity and Born charges with their ground state (40 atoms, 3×3×3 k-mesh, further k-points of its own for the field's response): 7 s on one H100 GPU.", "pydefect, finite-size charge corrections, 66 runs: 2 to 5 s each on 4 vCPUs (AMD EPYC), summing to 3.0 min.", "Its runs, timed or not, include those on the perfect crystal, and any on an element, but not those behind its hull of competing phases."]}}